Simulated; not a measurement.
{"formula": "CsMnPuF6", "space_group": "P312", "property": "relaxed structure and formation energy", "method": {"name": "r²SCAN+U (U = 1.7 eV on Mn and 1 eV on Pu)", "program": "dft", "known_error": "On 18 oxides and halides of Np and Pu in our tests, each left out of the fit of its elements' energies, it missed measured formation enthalpies by 0.04 eV per atom on average, but, partly against estimated enthalpies, it put some halides 0.05 to 0.27 too low."}, "notes": ["A learned potential took the relaxation's first steps, and DFT finished it. No distortion of lower symmetry was looked for, except any that an order of spins or orbitals brings, so the crystal may be unstable against one.", "The values with spin–orbit coupling rest on a further run, with no atom moved and the spins started along c. All the others leave it out.", "The hull is built from a list of measured and predicted phases of these elements, in the same method. Most of those were relaxed by a learned potential and then loosely by DFT, which in a few left the potential's cell as it was.", "The energies of the metals with a U, and of O₂, F₂ and Cl₂, each have a shift that is fitted to measured formation enthalpies.", "In our tests on fluorides of Cr and Co, the method favoured the metal's higher valence by about 0.2 eV per metal atom, which bears on the energy above the hull.", "The density takes Pu's mass number as 244.", "The formation energy is relative to bcc Cs, Mn's fitted energy, Pu's fitted energy and F₂'s fitted energy.", "Our list of phases has no other structure of this formula, so none was compared.", "The moments on plutonium are the spins alone, without the orbital moment, which opposes the spin and is usually as large or larger. The real moments on plutonium, and their order, may be quite different, or they may vanish. With five 5f electrons plutonium's real moment is about 1 μB at most, and with six it is zero, so a larger spin here doesn't mean a larger real moment.", "Plutonium has no stable isotope, so this crystal is radioactive.", "The formation energy isn't corrected for spin–orbit coupling.", "In our tests on five chlorides and bromides, the gap in r²SCAN with a U was up to 1.5 eV too narrow. We have tested no fluoride, whose gap may be several eV too narrow.", "With spin–orbit coupling a gap in r²SCAN+U is usually too narrow, so it needn't be nearer the real one than the gap without.", "r²SCAN+U can choose the wrong magnetic order, or give one to a crystal that really has none."], "caution": "Some of these results are doubtful; see the notes after them.", "structure": {"cell": {"a": 6.047, "c": 6.235}, "sites": [["Cs", "1a", 0, 0, 0], ["Mn", "1d", "1/3", "2/3", 0.5], ["Pu", "1f", "2/3", "1/3", 0.5], ["F", "6l", 0.0196, 0.3946, 0.6876]], "relaxed_in": "r²SCAN+U (U = 1.7 eV on Mn and 1 eV on Pu)", "before_relaxation": {"source": "a calculated one from the Alexandria database", "space_group": "P312", "cell": {"a": 6.109, "c": 6.255}, "sites": [["Cs", "1a", 0, 0, 0], ["Mn", "1d", "1/3", "2/3", 0.5], ["Pu", "1f", "2/3", "1/3", 0.5], ["F", "6l", 0.0165, 0.3945, 0.6877]]}}, "values": {"formation_energy_eV_per_atom": -3.429, "energy_above_hull_meV_per_atom": 129, "band_gap_eV": 2.17, "gap_is_direct": true, "least_direct_gap_eV": 2.17, "density_g_per_cm3": 4.59, "volume_Å3_per_atom": 21.94, "magnetic_order": "ferrimagnetic", "kind_of_order_is_decided_in_this_method": true, "net_moment_μB_per_formula_unit": 0.0, "band_gap_with_spin_orbit_eV": 2.03, "dimensions_of_bonding": 3, "is_polar": false, "nearest_neighbours_Å": {"Mn–F": 2.13, "Pu–F": 2.3, "Cs–F": 3.04}, "neighbours": {"Cs": "6 F at 3.04 Å [CsF₆ octahedron, angles 83 to 99°]", "Mn": "6 F at 2.13 Å [MnF₆ octahedron, angles 79 to 96°]", "Pu": "6 F at 2.30 Å [PuF₆ octahedron, angles 73 to 97°]", "F": "1 Mn at 2.13 Å, 1 Pu at 2.30 Å and 1 Cs at 3.04 Å"}, "shortest_distances_of_other_pairs_Å": {"Mn–Pu": 3.49}, "lowest_mixture_of_other_formulas": [{"formula": "CsMnF3", "space_group": "P6_3/mmc", "share_of_atoms": 0.556, "formation_energy_eV_per_atom": -3.022, "structure_is_from": "the Materials Project"}, {"formula": "PuF3", "space_group": "P6_3cm", "share_of_atoms": 0.444, "formation_energy_eV_per_atom": -4.229, "structure_is_by_analogy": true}], "energy_above_that_mixture_meV_per_atom": 129}, "notes_on_the_results": {"notes": ["Through its 6 F, Mn shares edges with 3 Pu. Through its 6 F, Pu shares edges with 3 Mn. That count leaves out Cs.", "An order of the f orbitals shifts atoms by up to 0.03 Å, which is averaged out in the structure that is given. Before that averaging, Pu has 6 F (2 at 2.28, 2 at 2.29 and 2 at 2.31 Å).", "Occupations of the d and f shells' natural orbitals, out of 1 for each spin, with U = 1.7 eV on Mn and 1 eV on Pu: Mn, majority 1.00 × 3, 0.99 × 2 and minority 0.07 × 2, 0.03, 0.02 × 2; Pu, majority 1.00, 0.99 × 4, 0.06, 0.05 and minority 0.05, 0.04, 0.03, 0.02 × 3, 0.00. These 5f orbitals are found without spin–orbit coupling, which would mix them, so the real states are combinations of them.", "The electrons with a U may settle in several states, and this is the lowest that a search found in this cell. The orbitals with a U have less symmetry than the starting structure, and the atoms were free to follow.", "The band gap is direct, at M. Both edges of the gap belong to the spin of the negative moments."]}, "run_times": {"relaxation_and_ground_state": ["The learned potential PET-OMat, first guess at the structure, which DFT may not use (9 atoms): 11 s on 4 vCPUs (AMD EPYC).", "r²SCAN+U single point, 21 runs (spin-polarised): from 12 s (9 atoms, 3×3×3 k-mesh, light settings) to 5.7 min (9 atoms, 4×4×4 k-mesh) on 4 vCPUs, summing to 22 min.", "r²SCAN+U single point, 2 runs (18 atoms, 24 k-points, spin-polarised, light settings): 21 to 35 s each on 16 vCPUs (Intel Xeon).", "r²SCAN+U search for the lowest filling of the orbitals, 3 runs (9 atoms, 3×3×3 k-mesh, spin-polarised, light settings): 39 s to 4.3 min each on 4 vCPUs (Intel Xeon), summing to 7.8 min.", "r²SCAN+U relaxation (9 atoms, 4×4×4 k-mesh, spin-polarised, 7 steps): 4.4 min on 4 vCPUs (Intel Xeon).", "r²SCAN+U relaxation, 5 runs (spin-polarised): from 1.7 min (9 atoms, 192 k-points, 2 steps) to 6.4 min (18 atoms, 96 k-points, 5 steps) on 16 vCPUs (Intel Xeon), summing to 18 min.", "r²SCAN+U single point with band energies, 2 runs (9 atoms, 192 k-points, spin-polarised): 22 s (bands at 27 k-points) and 59 s (bands at 111 k-points) on 16 vCPUs.", "r²SCAN+U single point with band energies (9 atoms, 36 k-points, bands at 16 k-points, spin-polarised): 69 s on 4 vCPUs (Intel Xeon).", "r²SCAN+U+SOC single point with band energies, 2 runs (9 atoms, 36 k-points): 66 s (bands at 16 k-points) and 5.7 min (with a search for the band edges over many further k-points) on 16 vCPUs.", "Together these used 9.6 vCPU-hours."]}}